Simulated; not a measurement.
{"formula": "Sr2AgSn6", "space_group": "Amm2", "property": "Bader charges", "method": {"name": "r²SCAN, with Bader's analysis of the density", "program": "our DFT code", "known_error": "In our tests on over 100 crystals, our DFT code's and VASP's mean charges of an element differed by 0.01 e in the median, and by about 0.3 e at most, in perchlorates, where our DFT code's match a calculation with all the electrons."}, "notes": ["Sites are numbered by element in the order of the structure's list, and are given only where an element's atoms differ by 0.05 e or more.", "A Bader charge is not an oxidation state: in a salt it's usually smaller, and in an alloy it also counts how the atoms share the space.", "Our own script averages the atoms' charges, and gives any maximum of the density on a bond between two like atoms of a non-metal or metalloid to those atoms.", "Electrons between the atoms, as in an electride, count as an atom's unless the density has a maximum there.", "The values leave out spin–orbit coupling.", "The remaining notes are on the crystal's structure and ground state.", "r²SCAN puts grey tin, the reference for Sn, about 0.1 eV per atom too far below white tin, the metal (against the real difference in Mehl et al., arXiv:2010.07168). So a metal's formation energy can be about 0.1 eV too high for each Sn atom, as our fit to measured intermetallics also finds, with a wide scatter. That changes its energy above the hull only where elemental Sn is a competing phase."], "structure": {"cell": {"a": 4.624, "b": 4.53, "c": 25.305}, "sites": [["Sr", "2a", 0, 0, 0], ["Sr", "2a", 0, 0, 0.3368], ["Ag", "2b", 0.5, 0, 0.554], ["Sn", "2a", 0, 0, 0.6177], ["Sn", "2a", 0, 0, 0.7314], ["Sn", "2b", 0.5, 0, 0.1188], ["Sn", "2b", 0.5, 0, 0.2325], ["Sn", "2b", 0.5, 0, 0.4477], ["Sn", "2b", 0.5, 0, 0.8796]], "relaxed_in": "r²SCAN", "starting_structure": "a calculated one from the Alexandria database"}, "values": {"mean_charges_e": {"Sr": 1.38, "Ag": -0.62, "Sn": -0.36}, "charges_of_unlike_sites_e": {"Sn1": -0.08, "Sn2": -0.19, "Sn3": -0.06, "Sn4": -0.22, "Sn5": -0.79, "Sn6": -0.79}, "mean_basin_volumes_Å3": {"Sr": 20.7, "Ag": 24.6, "Sn": 33.2}}, "ground_state": {"method": "r²SCAN", "program": "our DFT code", "energy_above_hull_meV_per_atom": 55, "magnetic_order": "none"}, "run_times": {"this_property": ["Our DFT code, r²SCAN single point with Bader charges (9 atoms, 432 k-points): 47 s on 4 vCPUs (AMD EPYC)."]}}